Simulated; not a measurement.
{"formula": "C10H10Br2Cu2N2", "space_group": "P-1", "property": "band gap", "method": {"name": "HSE06, without phonons or spin–orbit coupling, but for the values that name the coupling", "program": "dft", "known_error": "In our tests on 80 compounds of Cu or Ag, HSE06 missed the measured gap by 0.35 eV on average, and was usually too narrow."}, "notes": ["Coordinates of k are in the reciprocal axes of the conventional cell.", "The remaining notes are on the crystal's structure and ground state.", "r²SCAN binds monovalent Cu in halides too weakly against divalent Cu and the metal, by 0.3 to 0.5 eV for each Cu atom in our tests against measurement. So it makes the real CuCl, CuBr and CuI unstable, and halides with less Cu too stable."], "structure": {"cell": {"a": 7.953, "b": 8.91, "c": 9.222, "alpha": 118.73, "beta": 94.11, "gamma": 101.59}, "sites": [["N", "2i", 0.22, 0.0985, 0.3853], ["N", "2i", 0.2149, 0.0666, 0.6752], ["H", "2i", 0.0243, 0.3962, 0.5564], ["H", "2i", 0.02, 0.3722, 0.8021], ["H", "2i", 0.1694, 0.3819, 0.4158], ["H", "2i", 0.1491, 0.3202, 0.9278], ["H", "2i", 0.2477, 0.5036, 0.6382], ["H", "2i", 0.2448, 0.477, 0.8698], ["H", "2i", 0.3338, 0.8553, 0.1448], ["H", "2i", 0.3086, 0.7908, 0.6493], ["H", "2i", 0.4198, 0.6062, 0.1519], ["H", "2i", 0.4051, 0.5722, 0.4013], ["Cu", "2i", 0.1898, 0.1039, 0.1759], ["Cu", "2i", 0.2183, 0.0438, 0.8733], ["C", "2i", 0.1553, 0.3845, 0.5334], ["C", "2i", 0.1471, 0.3509, 0.8268], ["C", "2i", 0.1873, 0.2228, 0.5266], ["C", "2i", 0.184, 0.2067, 0.6727], ["C", "2i", 0.266, 0.96, 0.3899], ["C", "2i", 0.2613, 0.9428, 0.5347], ["C", "2i", 0.3241, 0.8369, 0.2522], ["C", "2i", 0.3102, 0.8004, 0.5363], ["C", "2i", 0.3727, 0.6996, 0.2572], ["C", "2i", 0.3648, 0.6806, 0.3995], ["Br", "2i", 0.064, 0.7937, 0.8921], ["Br", "2i", 0.449, 0.2459, 0.1146]], "relaxed_in": "r²SCAN+rVV10", "starting_structure": "a measured one from the Crystallography Open Database"}, "values": {"band_gap_eV": 2.03, "gap_type": "indirect, but nearly direct", "valence_top_at": "zone-boundary point k = (0, 0.5, −0.5)", "conduction_bottom_at": "zone-boundary point k = (0.5, 0, −0.5)", "least_direct_gap_eV": 2.05, "least_direct_gap_at": "zone-boundary point k = (0.5, 0, −0.5)", "band_gap_with_spin_orbit_eV": 2.02}, "ground_state": {"method": "r²SCAN+rVV10", "program": "dft", "energy_above_hull_meV_per_atom": 198, "band_gap_eV": 0.97, "magnetic_order": "none"}, "notes_on_the_results": {"notes": ["The gap with spin–orbit coupling is HSE06's, less the 0.01 eV that the coupling takes from the gap in r²SCAN on this structure.", "The remaining notes are on the crystal's structure and ground state.", "Its volume ends 5% smaller than in the measured structure from which it began. The calculation leaves out thermal and zero-point expansion."]}, "run_times": {"this_property": ["HSE06 single point with band energies (52 atoms, 3×3×3 k-mesh, bands at 7 k-points): 38 s on 32 vCPUs (AMD EPYC).", "r²SCAN single point, 2 runs (52 atoms): 9 s (3×3×3 k-mesh) and 23 s (80 k-points) on 16 vCPUs (AMD EPYC).", "r²SCAN single point with band energies, 2 runs (52 atoms, 48 k-points): 29 s (bands at 53 k-points) and 38 s (bands at 156 k-points) on 16 vCPUs (AMD EPYC).", "r²SCAN+SOC single point with band energies (52 atoms, 36 k-points, with a search for the band edges over many further k-points): 35 s on 16 vCPUs (AMD EPYC).", "Together these used 56 vCPU-minutes.", "Of these, the runs added for a study of the band edges with spin–orbit coupling (methods run: r²SCAN, r²SCAN+SOC) used 36 vCPU-minutes.", "A calculation may also rest on runs that weren't added for it."]}}